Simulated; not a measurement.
{"formula": "CuTaS3", "space_group": "Pnma", "property": "lattice thermal conductivity", "of": {"temperature_K": 600}, "method": {"name": "the phonons' Boltzmann equation with three-phonon, four-phonon and isotope scattering, and wave-like tunnelling between branches, on forces from r²SCAN", "program": "The DFT code, phono3py 4.13 and FourPhonon 1.3, with our own scripts for the force constants", "known_error": "In our test of r²SCAN near 300 K on 7 crystals with such strongly damped phonons, it was typically a factor of 1.4 from the measured value, and mostly too low."}, "notes": ["The conductivity is a mean over directions, for the perfect lattice as it is at 0 K, whether or not that survives to this temperature.", "The force constants were fitted to the forces in 70 randomly displaced supercells, with Born charges found by perturbation theory with r²SCAN.", "The strongest bonds set the cubic forces' share, which says little of a loosely held atom.", "The carriers' medians are weighted by the heat that each mode carries, and that of the free path needn't be the product of the other two. These medians follow whichever modes still carry the heat, so more scattering can raise them.", "The carriers' speed along a direction is only its part that way, and the figures that name no direction are of the mean.", "Branches are counted from the lowest at each wavevector.", "The phonons' mesh has 325 wavevectors, and a listed mode's share of the heat is that of all its equivalent wavevectors together. The modes nearest Γ also stand for the longer waves that the mesh misses, so their shares, and those of the lowest frequencies, depend on the mesh.", "Tunnelling between branches is in the conductivity, and is left out of the shares of the heat and of the medians.", "An element's sites are numbered in the order in which the structure lists them.", "Wavevectors q are in the reciprocal axes of the conventional cell.", "The values leave out spin–orbit coupling.", "The remaining notes are on the crystal's structure and ground state.", "r²SCAN puts Cu's and Ag's filled d levels too high, so such a compound's gap is typically 0.6 to 1.1 eV too narrow, and can close."], "caution": "Some of these results are doubtful; see the notes after them.", "structure": {"cell": {"a": 9.555, "b": 3.509, "c": 11.871}, "sites": [["Cu", "4c", 0.2289, 0.25, 0.2138], ["Ta", "4c", 0.3937, 0.25, 0.8679], ["S", "4c", 0.2765, 0.25, 0.4011], ["S", "4c", 0.4196, 0.25, 0.0985], ["S", "4c", 0.4164, 0.25, 0.6765]], "relaxed_in": "r²SCAN", "starting_structure": "a measured one from the Crystallography Open Database"}, "values": {"conductivity_W_per_m_K": 3.6, "conductivity_by_axis_W_per_m_K": {"a": 1.8, "b": 7.0, "c": 1.9}, "isotopically_pure_conductivity_W_per_m_K": 3.6, "conductivity_in_100_nm_grains_W_per_m_K": 2.3, "conductivity_by_axis_within_one_100_nm_grain_W_per_m_K": {"a": 1.0, "b": 4.7, "c": 1.0}, "frequency_below_which_heat_is_carried_in_100_nm_grains_cm-1": {"50%": 51, "90%": 118}, "percent_of_heat_by_the_lowest_three_branches_in_100_nm_grains": 43, "lattice_thermal_diffusivity_mm2_per_s": 1.8, "isochoric_heat_capacity_MJ_per_m3_K": 2.02, "heat_carriers": {"median_free_path_nm": 45, "median_speed_km_per_s": 2.2, "median_lifetime_ps": 21, "percent_of_heat_capacity_that_carries_half_the_heat": 0.71}, "heat_carriers_along_the_best_direction": {"median_speed_km_per_s": 2.2, "median_lifetime_ps": 15, "percent_of_heat_capacity_that_carries_half_the_heat": 0.77}, "heat_carriers_along_the_worst_direction": {"median_speed_km_per_s": 1.6, "median_lifetime_ps": 27, "percent_of_heat_capacity_that_carries_half_the_heat": 0.14}, "frequency_below_which_heat_is_carried_cm-1": {"50%": 40, "90%": 92}, "percent_of_heat_by_frequency_cm-1": {"0 to 20": 17, "20 to 40": 29, "40 to 60": 28, "60 to 80": 12, "80 to 100": 5, "100 to 120": 3, "120 to 140": 1, "over 140": 5}, "percent_of_heat_by_branch": {"1": 23, "2": 19, "3": 9, "4": 17, "5": 7, "6": 3, "7 to 60": 20}, "modes_that_carry_the_most_heat": [{"branch": 4, "at": "q = (0, 1/13, 1/5)", "equivalent_wavevectors": 4, "frequency_cm-1": 40, "speed_km_per_s": 4.4, "lifetime_ps": 40, "percent_of_heat": 4.7}, {"branch": 4, "at": "q = (0, 1/13, 0)", "equivalent_wavevectors": 2, "frequency_cm-1": 38, "speed_km_per_s": 4.6, "lifetime_ps": 50, "percent_of_heat": 4.1}, {"branch": 4, "at": "q = (1/5, 1/13, 0)", "equivalent_wavevectors": 4, "frequency_cm-1": 42, "speed_km_per_s": 4.3, "lifetime_ps": 30, "percent_of_heat": 3.6}, {"branch": 2, "at": "q = (0, 1/13, 0)", "equivalent_wavevectors": 2, "frequency_cm-1": 15, "speed_km_per_s": 2.3, "lifetime_ps": 120, "percent_of_heat": 2.6}, {"branch": 1, "at": "q = (1/5, 1/13, 1/5)", "equivalent_wavevectors": 8, "frequency_cm-1": 22, "speed_km_per_s": 2.1, "lifetime_ps": 54, "percent_of_heat": 2.5}, {"branch": 2, "at": "q = (0, 0, 1/5)", "equivalent_wavevectors": 2, "frequency_cm-1": 14, "speed_km_per_s": 2.4, "lifetime_ps": 130, "percent_of_heat": 2.0}, {"branch": 2, "at": "q = (1/5, 0, 0)", "equivalent_wavevectors": 2, "frequency_cm-1": 17, "speed_km_per_s": 2.5, "lifetime_ps": 83, "percent_of_heat": 1.9}, {"branch": 1, "at": "q = (0, 0, 1/5)", "equivalent_wavevectors": 2, "frequency_cm-1": 11, "speed_km_per_s": 1.9, "lifetime_ps": 190, "percent_of_heat": 1.9}], "heat_capacity_weighted_anharmonic_linewidth_percent_of_frequency": 4.1, "cubic_forces_at_classical_thermal_displacements_percent_of_harmonic": 25, "four_phonon_percent_of_heat_carrying_phonons_scattering": 10, "tunnelling_percent_of_conductivity": 4}, "ground_state": {"method": "r²SCAN", "program": "dft", "energy_above_hull_meV_per_atom": 0, "magnetic_order": "none"}, "notes_on_the_results": {"notes": ["The conductivity would be 12% higher without four-phonon scattering, and 2% lower in the relaxation-time approximation.", "Our own correction for the longest sound waves, which phono3py's mesh samples poorly, gives 15% of the conductivity.", "The grains' walls are taken to scatter every phonon. The conductivity in grains includes 0.14 W/(m K) of tunnelling, which was calculated again with the walls' scattering added to the modes' widths. The values by axis within one grain include tunnelling.", "Tunnelling isn't calculated again for the mean values without four-phonon scattering and with one isotope of each element, but is held at 0.13 W/(m K).", "By the fitted force constants, the lowest optical mode at Γ is 31 cm⁻¹, with 50% of its kinetic energy on Ta, 25% on Cu and 25% on S (11% on S3 and 11% on S1); and the lowest mode of the waves that double the cell, at q = (0, 0, 1/2), is 26 cm⁻¹, moving the atoms mostly along b, with 57% of its kinetic energy on Ta, 26% on S and 18% on Cu. Under 40 cm⁻¹ the fit can be off by tens of cm⁻¹, and can hide a weak instability. A mode can be low because its atoms are heavy, so these shares needn't show which atom is held most loosely.", "At 600 K its phonons are strongly damped. Heat then also shifts their frequencies, which is left out, and can change the value by a third or more.", "A separate calculation of its harmonic spectrum, by frozen waves, found no imaginary mode at its own wavevectors."]}, "run_times": {"this_property": ["Drawing of randomly displaced supercells: 2 s on 4 vCPUs (AMD EPYC).", "r²SCAN single point, 74 runs: from 15 s (60 atoms, 2×2×2 k-mesh) to 88 s (100 atoms, 12 k-points) on 16 vCPUs, summing to 35 min.", "r²SCAN DFPT permittivity and Born charges with their ground state (20 atoms, 96 k-points, 480-point k-mesh for the density and further k-points of its own for the field's response): 5.1 min on 16 vCPUs (AMD EPYC).", "phono3py and FourPhonon, phonon Boltzmann transport with three-phonon scattering and randomly sampled four-phonon processes, after a fit of force constants to given forces (20 atoms, 325 three-phonon q-points): 4.0 min on 16 vCPUs (AMD EPYC).", "Together these used 12 vCPU-hours."]}}